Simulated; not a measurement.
{"formula": "Na2PuSbS4", "space_group": "P2/m", "property": "band gap", "method": {"name": "HSE06, without phonons or spin–orbit coupling", "program": "dft", "known_error": "We have no test on such magnets, and in our tests on four magnetic dioxides of actinides HSE06 missed the measured gap by 0.3 eV on average."}, "notes": ["Whether the gap is direct is judged in the zone of the magnetic cell, which is twice as large as the crystal's primitive cell and folds its bands.", "Spin–orbit coupling, which is left out, splits a partly filled f shell, and may change this gap markedly.", "The remaining notes are on the crystal's structure and ground state.", "A partly filled 5f shell has several states in r²SCAN, and a calculation can end in one that is up to 0.1 eV per atom above the lowest, with another gap and another ranking of the magnetic orders.", "r²SCAN puts the filled 5f levels of plutonium too high and the empty ones too low, so the real gap may be much wider than r²SCAN's.", "r²SCAN can choose the wrong magnetic order, or give one to a crystal that really has none."], "caution": "The crystal's structure or ground state is in some doubt; see the notes after the results.", "structure": {"cell": {"a": 7.005, "b": 4.043, "c": 7.006, "beta": 109.43}, "sites": [["Na", "1a", 0, 0, 0], ["Na", "1e", 0.5, 0.5, 0], ["Pu", "1f", 0, 0.5, 0.5], ["Sb", "1g", 0.5, 0, 0.5], ["S", "2m", 0.2472, 0, 0.7315], ["S", "2n", 0.2581, 0.5, 0.2691]], "relaxed_in": "r²SCAN", "starting_structure": "a calculated one from the Alexandria database"}, "values": {"band_gap_eV": 1.78, "gap_type": "indirect", "least_direct_gap_eV": 2.13, "band_gap_with_spin_orbit_eV": null}, "ground_state": {"method": "r²SCAN", "program": "dft", "energy_above_hull_meV_per_atom": 30, "band_gap_eV": 0.97, "band_gap_with_spin_orbit_eV": 0.64, "magnetic_order": "antiferromagnetic"}, "notes_on_the_results": {"notes": ["HSE06 with spin–orbit coupling isn't set up here for magnets. The change that the coupling makes in r²SCAN would leave a gap of 1.45 eV, but what it does to this partly filled shell there needn't hold in HSE06.", "The remaining notes are on the crystal's structure and ground state.", "The ground state's moments on plutonium are the spins alone, without the orbital moments that spin–orbit coupling brings. The real moments on plutonium, and their order, may be quite different, or they may vanish."]}, "run_times": {"this_property": ["HSE06 single point with band energies, 2 runs (16 atoms, 3×3×3 k-mesh, bands at 8 k-points, spin-polarised): 9.4 to 13 min each on 16 vCPUs (Intel Xeon).", "PBEsol+U single point, 2 runs (16 atoms, 9 k-points, spin-polarised): 13 to 24 s each on 4 vCPUs (Intel Xeon).", "PBEsol+U search for the lowest filling of the orbitals (16 atoms, 9 k-points, spin-polarised, light settings): 63 s on 4 vCPUs (Intel Xeon).", "Together these used 6.1 vCPU-hours."]}}